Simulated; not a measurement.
{"formula": "TeS7Cl2", "space_group": "Pnma", "property": "band gap", "method": {"name": "HSE06, without phonons or spin–orbit coupling, but for the values that name the coupling", "program": "dft", "known_error": ""}, "notes": ["HSE06's band edges were sought on its k-mesh, at points where the ground state's bands lie at or near their edges, and where its own levels pointed to a narrower gap. So a place that symmetry doesn't fix is usually taken from those bands, and is only rough.", "The change that spin–orbit coupling makes to the gap is from HSE06 made self-consistent with it.", "Coordinates of k are in the reciprocal axes of the conventional cell."], "caution": "The crystal's structure or ground state is in some doubt; see the notes after the results.", "structure": {"cell": {"a": 8.918, "b": 8.81, "c": 13.397}, "sites": [["Te", "4c", 0.1759, 0.25, 0.0961], ["S", "4c", 0.2459, 0.25, 0.7322], ["S", "8d", 0.1399, 0.564, 0.2845], ["S", "8d", 0.1757, 0.534, 0.5289], ["S", "8d", 0.2379, 0.5375, 0.8986], ["Cl", "4c", 0.0051, 0.25, 0.9555], ["Cl", "4c", 0.4051, 0.25, 0.2092]], "relaxed_in": "r²SCAN+rVV10", "starting_structure": "a calculated one from the Materials Project"}, "values": {"band_gap_eV": 3.0, "gap_type": "indirect, but nearly direct", "valence_top_at": "Γ", "conduction_bottom_at": "near k = (0, 0, 0.28)", "least_direct_gap_eV": 3.01, "least_direct_gap_at": "near k = (0, 0, 0.21)", "band_gap_with_spin_orbit_eV": 2.92, "least_direct_gap_with_spin_orbit_eV": 2.94}, "ground_state": {"method": "r²SCAN+rVV10", "program": "dft", "energy_above_hull_meV_per_atom": 0, "band_gap_eV": 2.34, "band_gap_with_spin_orbit_eV": 2.28, "magnetic_order": "none"}, "notes_on_the_results": {"notes": ["At their nearest, the two edges' k-points lie 0.13 Å⁻¹ apart.", "The remaining notes are on the crystal's structure and ground state.", "Learned potentials relaxed some other structures of this formula and put them higher, and DFT didn't calculate them, so one may still be lower."]}, "run_times": {"this_property": ["HSE06 single point with band energies, 2 runs (40 atoms, 4 k-points): 26 s (bands at 2 k-points) and 31 s (bands at 6 k-points) on 32 vCPUs (Intel Xeon).", "HSE06+SOC single point with band energies (40 atoms, 4 k-points, bands at 2 k-points): 3.3 min on 32 vCPUs (Intel Xeon).", "Together these used 2.3 vCPU-hours."]}}